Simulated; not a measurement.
{"formula": "La10RuAl3", "space_group": "P6_3/mmc", "property": "Mössbauer parameters", "of": {"nucleus": "99Ru"}, "method": {"name": "r²SCAN", "program": "dft", "known_error": "In our tests its isomer shifts missed 11 measured ones by 0.06 mm/s on average, of a range of 1.9."}, "notes": ["The parameters are for atoms at rest. Velocities are for the γ ray of 89.4 keV. The coupling is eQVzz, for the excited level's tabulated quadrupole moment Q of +231 mb (Stone, IAEA, INDC(NDS)-0833, 2021).", "The hyperfine field rests on the calculated magnetic order, leaves out its orbital and dipolar parts, which can be as large, and isn't given as a value. In our tests on two oxides, with parallel spins, it was 0.9 and 2.9 times the measured one.", "The isomer shift is against Ru metal, from the density at the nucleus by a straight line that is fitted to the measured shifts of 11 sites. Four of those are complex ions, which we calculated in salts of our own choice. We haven't compared this nucleus's calculated couplings with measured ones.", "The gradients are those of the magnetic state, whose order, uneven filling of the orbitals or slight distortion can give a site a gradient or an asymmetry that the structure's symmetry forbids.", "The remaining notes are on the crystal's structure and ground state.", "r²SCAN can give a metal moments that are too large, or that the real one lacks, and can choose the wrong order."], "values": {"sites": {"Ru": {"isomer_shift_mm_per_s": 0.29, "quadrupole_coupling_mm_per_s": 0.43, "Vzz_1e21_V_per_m2": 5.6, "asymmetry": 0, "Vzz_axis": "along c", "contact_hyperfine_field_T": null}}}, "structure": {"cell": {"a": 10.088, "c": 10.058}, "sites": [["La", "2a", 0, 0, 0], ["La", "6h", 0.5414, 0.0828, 0.25], ["La", "12k", 0.2056, 0.4112, 0.067], ["Ru", "2c", "1/3", "2/3", 0.25], ["Al", "6h", 0.884, 0.768, 0.25]], "relaxed_in": "r²SCAN", "starting_structure": "a guess, made by putting other elements into another crystal's structure, and relaxing or resizing it with learned potentials"}, "ground_state": {"method": "r²SCAN", "program": "dft", "energy_above_hull_meV_per_atom": 62, "magnetic_order": "ferromagnetic"}, "notes_on_the_results": {"notes": ["At Ru the calculation gives a contact hyperfine field of −1.0 T, counted as positive along the crystal's net spin moment.", "By Löwdin's projections, Ru's d orbitals hold 7.51 electrons, and dxy + dx²−y² − (dxz + dyz)/2 − dz² is −0.01, with z along the axis of Vzz. These counts move charge from anions to cations, so they compare only between sites with like neighbours, and to about 0.03 electron. A positive imbalance makes Vzz more positive, but uneven p orbitals, which aren't counted, often outweigh it."]}, "run_times": {"this_property": ["r²SCAN single point with electric field gradients, 2 runs (28 atoms, spin-polarised): 71 s (4×4×4 k-mesh) and 83 s (5×5×5 k-mesh) on 16 vCPUs (Intel Xeon).", "r²SCAN single point (28 atoms, 5×5×5 k-mesh, spin-polarised): 86 s on 16 vCPUs (Intel Xeon).", "Together these used 64 vCPU-minutes."]}}